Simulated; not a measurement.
{"formula": "V4Mn5Ga", "space_group": "P4/mmm", "property": "relaxed structure and formation energy", "method": {"name": "r²SCAN", "program": "dft", "known_error": "On magnetic metals in our tests, it missed measured formation enthalpies by 0.08 eV per atom and volumes by 2% on average. Its competing phases and elements may have used any of our builds. Put on one zero, their energies agreed within 0.13 meV per atom in nine of ten, but about one magnetic run in fifty ended in another state."}, "notes": ["A learned potential took the relaxation's first steps, and DFT finished it. No distortion of lower symmetry was looked for, except any that an order of spins or orbitals brings, so the crystal may be unstable against one.", "The hull is built from a list of measured and predicted phases of these elements, in the same method. Most of those were relaxed by a learned potential and then loosely by DFT, which in a few left the potential's cell as it was.", "In our tests the cohesive energies of 22 transition metals missed by 0.4 eV per atom on average, and a compound carries its elements' errors in proportion.", "The states at the Fermi level are averaged over about 0.1 eV.", "A label such as V1 counts that element's sites, in the structure's order.", "The formation energy is relative to bcc V, antiferromagnetic δ-Mn (lower in r²SCAN than its usual form) and α-Ga.", "Our list of phases has no other structure of this formula, so none was compared.", "r²SCAN can give a metal moments that are too large, or that the real one lacks, and can choose the wrong order.", "r²SCAN's large moments on V or Mn made several metals' volumes over 5% too large in our tests."], "caution": "Some of these results are doubtful; see the notes after them.", "structure": {"cell": {"a": 3.069, "c": 14.541}, "sites": [["V", "2g", 0, 0, 0.1022], ["V", "2g", 0, 0, 0.3065], ["Mn", "1c", 0.5, 0.5, 0], ["Mn", "2h", 0.5, 0.5, 0.2012], ["Mn", "2h", 0.5, 0.5, 0.3987], ["Ga", "1b", 0, 0, 0.5]], "relaxed_in": "r²SCAN", "before_relaxation": {"source": "a calculated one from the Alexandria database", "space_group": "P4/mmm", "cell": {"a": 2.899, "c": 14.353}, "sites": [["V", "2g", 0, 0, 0.1007], ["V", "2g", 0, 0, 0.3024], ["Mn", "1c", 0.5, 0.5, 0], ["Mn", "2h", 0.5, 0.5, 0.1982], ["Mn", "2h", 0.5, 0.5, 0.3928], ["Ga", "1b", 0, 0, 0.5]]}}, "values": {"formation_energy_eV_per_atom": -0.246, "energy_above_hull_meV_per_atom": 16, "cohesive_energy_eV_per_atom": 4.01, "band_gap_eV": 0.0, "states_at_fermi_level_per_eV_per_atom": 0.35, "unenhanced_sommerfeld_coefficient_mJ_per_K2_per_mol_of_atoms": 0.82, "density_g_per_cm3": 6.65, "volume_Å3_per_atom": 13.7, "magnetic_order": "antiferromagnetic", "kind_of_order_is_decided_in_this_method": false, "net_moment_μB_per_formula_unit": 0.0, "dimensions_of_bonding": 3, "is_polar": false, "nearest_neighbours_Å": {"V–Mn": 2.55, "Mn–Ga": 2.62}, "neighbours": {"V1": "8 Mn (4 at 2.60 and 4 at 2.63 Å) and 6 V (2 at 2.97 and 4 at 3.07 Å)", "V2": "8 Mn (4 at 2.55 and 4 at 2.66 Å), 1 Ga at 2.81 Å and 5 V (1 at 2.97 and 4 at 3.07 Å)", "Mn1": "8 V at 2.63 Å and 6 Mn (2 at 2.93 and 4 at 3.07 Å)", "Mn2": "8 V (4 at 2.60 and 4 at 2.66 Å) and 6 Mn (1 at 2.87, 1 at 2.93 and 4 at 3.07 Å)", "Mn3": "4 V at 2.55 Å, 4 Ga at 2.62 Å and 6 Mn (1 at 2.87, 1 at 2.95 and 4 at 3.07 Å)", "Ga": "8 Mn at 2.62 Å, 2 V at 2.81 Å and 4 Ga at 3.07 Å"}, "lowest_mixture_of_other_formulas": [{"formula": "V5Mn6Ga", "space_group": "Immm", "share_of_atoms": 0.9, "formation_energy_eV_per_atom": -0.256, "structure_is_from": "Alexandria"}, {"formula": "Mn2VGa", "space_group": "Fm-3m", "share_of_atoms": 0.1, "formation_energy_eV_per_atom": -0.311, "structure_is_from": "the Materials Project"}], "energy_above_that_mixture_meV_per_atom": 16}, "notes_on_the_results": {"notes": ["The magnetic order is undecided, since the lowest states are too close to rank with confidence."]}, "run_times": {"relaxation_and_ground_state": ["The learned potential PET-OMat, first guess at the structure, which DFT may not use (10 atoms): 10 s on 4 vCPUs (AMD EPYC).", "r²SCAN single point (10 atoms, 72 k-points, spin-polarised): 30 s on 4 vCPUs (AMD EPYC).", "r²SCAN relaxation, 4 runs (spin-polarised): from 21 s (10 atoms, 324 k-points, 8 steps) to 33 s (20 atoms, 338 k-points, 5 steps) on 16 vCPUs (AMD EPYC), summing to 1.7 min.", "r²SCAN single point, 68 runs (10 atoms, spin-polarised, light settings): from 17 s to 76 s (both of those: 324 k-points) on 4 vCPUs (AMD EPYC), summing to 39 min.", "r²SCAN single point, 11 runs (spin-polarised): from 7 s (20 atoms, 162 k-points, light settings) to 35 s (20 atoms, 338 k-points) on 16 vCPUs, summing to 3.1 min.", "r²SCAN single point with band energies (20 atoms, 338 k-points, bands at 120 k-points, spin-polarised): 45 s on 16 vCPUs (AMD EPYC).", "Together these used 4.2 vCPU-hours."]}}